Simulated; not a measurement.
{"step": "CH3N(CH3)CH2CHN(CH3)CH3* → CH3N(CH3)CH2CHN(CH2)CH3* + H*", "face": "CoAl(110)", "about": "Part of a network of reactions for the thermal atomic layer deposition of CoAl on itself. The slab was cut from the crystal at rev-vdW-DF2's lattice (a = 2.839 Å), and is 6.2 Å thick, with its lowest 50% of atoms held and Al and Co outermost. It's the face that NiAl and RhAl have lowest in rev-vdW-DF2, and its surface energy is 5% above that of CoAl's own lowest, (210), at the middle of the film's range of chemical potentials. In rev-vdW-DF2's tests of this slab with Cl, CO and an adatom, a finer k-mesh than the energies' moved an energy of adsorption by up to 0.02 eV (0.8%), a wider cell (where the site was the same) by 0.006 eV (0.3%), and more held layers by 0.04 eV (1.9%), where the percentages are of those energies' mean size. The clean slab has no moment in rev-vdW-DF2, but r²SCAN+rVV10 has a magnetic state that is 41 meV an atom lower, which isn't used.", "method": "Plane-wave PAW DFT in our DFT code. rev-vdW-DF2 made the structures and vibrations, from starts that learned potentials proposed, and r²SCAN+rVV10, optB88-vdW and RPBE are single points on those structures. optB88-vdW is close kin to rev-vdW-DF2, so their agreement shows little, and RPBE has no dispersion, so it binds large fragments too weakly. A star marks what is adsorbed. Each fragment is alone in its cell on a clean face, where a film that grows is crowded and rough. Energies are electronic, with no zero-point energy unless they say so. The slab is Al32Co32, with its lowest 32 atoms held, in a cell of 0.91 nm² by 22.5 Å, with a dipole correction. Its k-mesh is 2×2 shifted for structures and 3×3 shifted for energies, which are extrapolated from a Gaussian smearing of 0.2 eV. Each energy had a search for lower electronic states. rev-vdW-DF2's also tested for a magnet, and the other methods have spin only where it found one. Wavenumbers are with the slab held still, so by the reduced mass the stretch of a bond to one of its atoms is too low, by up to about half where that atom is much the lighter. Reactants and products are each at their lowest found, and apart, from runs that aren't among those timed here. Atoms count as bonded within 1.22 times the sum of their covalent radii plus 0.1 Å, and hollows of different stacking aren't told apart.", "search": "The learned potential PET-MAD began 18 scans and 40 guesses with the bonds half made, and refined the lowest, which it also tried at 24 other places. Another learned potential climbed from 32 copies of the lowest tops. DFT tried 4 of the lowest paths, and a lower one may exist. Moves between sites and conformers are taken to be faster than the step. One calculator jumped between all these structures, which is the likely cause of any warning on its trajectory's energy.", "known_errors": ["Against 15 barriers of small molecules on Ru, Rh, Ir and NiAl, derived from measurements (three are those of functionals that match molecular beams, one of them RPBE), the mean absolute error was 0.41 eV (46% of the mean size) in rev-vdW-DF2, 0.50 (55%) in r²SCAN+rVV10, 0.35 (39%) in optB88-vdW and 0.16 (18%) in RPBE. On average rev-vdW-DF2 put the 7 from the gas 0.56 eV (77%) too low, the 5 splittings on the surface 0.29 eV (31%) too low and the 3 recombinations 0.28 eV (22%) too high. In rev-vdW-DF2, 29 differences between them of over 0.2 eV (0.87 on average) were 58% off, and 86% had the right sign. So rev-vdW-DF2 missed our pass mark (0.2 eV and 25%, with differences under 50% off and 85% right in sign). RPBE met it. Trends between faces are barely tested. No measured case had a halogen, a precursor or a large ligand, or was on Mo or a silicide.", "A random 162 steps were searched again on PET-MAD alone, about three times as hard and from another seed. In rev-vdW-DF2 its top was over 0.1 eV lower (about 14% of a typical barrier) in 24, and that much higher in 11. Only 10 of the lower ones were converged saddles that lead to the products, and those were at most 0.5 eV lower.", "As a test of the program alone, VASP made r²SCAN+rVV10 single points on the same structures for 1099 steps of smaller fragments without spin. Its barriers differed from our DFT code's by a mean 0.004 eV (0.6% of their mean size), and by at most 0.03."], "outcome": "The top is a saddle that was converged on DFT's forces, with a negative curvature along its mode. DFT relaxations from its two sides gave the structures before and after it. Those could stop at 0.05 eV/Å, so either may be a shelf and no true minimum.", "top_above_the_reactants_eV": {"rev-vdW-DF2": 0.45, "r²SCAN+rVV10": 0.43, "optB88-vdW": 0.49, "RPBE": 0.53, "range": "0.10 eV, 21% of their mean size (0.06 eV without RPBE)"}, "reaction_energy_eV": {"rev-vdW-DF2": -0.5, "r²SCAN+rVV10": -0.52, "optB88-vdW": -0.48, "RPBE": -0.41, "range": "0.11 eV, 23% of their mean size (0.04 eV without RPBE)", "signs": "agree"}, "rates": {"about": "By transition-state theory, at kT/h over the highest in free energy of the top and the two sides, with no tunnelling, diffusion or count of equivalent paths. Where two fragments meet, a constant is per site, and is to be multiplied by both coverages. The adsorbate's atoms vibrate harmonically on a rigid slab, with imaginary modes and those under 50 cm⁻¹ raised to that, which understates the entropy of what is loosely bound.", "°C": [200, 300, 400], "forward": {"rev-vdW-DF2_zero_point_change_to_the_top_eV": -0.13, "rev-vdW-DF2_prefactor_over_the_top_at_300_°C_per_s": "7.8e+12", "log10_rate_constant_per_s": {"rev-vdW-DF2": [9.4, 10.1, 10.6], "r²SCAN+rVV10": [9.6, 10.2, 10.7], "optB88-vdW": [9.0, 9.7, 10.3], "RPBE": [8.5, 9.3, 9.9], "range": [1.1, 0.9, 0.8], "range_without_RPBE": [0.6, 0.5, 0.4]}}, "backward": {"rev-vdW-DF2_zero_point_change_to_the_top_eV": 0.0, "rev-vdW-DF2_prefactor_over_the_top_at_300_°C_per_s": "1.0e+13", "log10_rate_constant_per_s": {"rev-vdW-DF2": [2.8, 4.6, 5.9], "r²SCAN+rVV10": [2.8, 4.6, 5.9], "optB88-vdW": [2.6, 4.5, 5.8], "RPBE": [2.9, 4.7, 6.0], "range": [0.3, 0.2, 0.2], "range_without_RPBE": [0.2, 0.1, 0.1]}}}, "in_rev-vdW-DF2": {"apart": {"CH3N(CH3)CH2CHN(CH3)CH3*": "N to 1 Al (×2); C to 1 Al and 2 Co; H to 1 Co", "CH3N(CH3)CH2CHN(CH2)CH3*": "C to 1 Co (×2); N to 1 Al (×2)", "H*": "H to 2 Co"}, "along_the_path": {"before": {"eV_against_the_top_on_the_structures_mesh": -0.46, "parting_C1–H3_Å": 1.11, "bonded": "N to 1 Al (×2); C to 1 Co"}, "top": {"eV_against_the_top_on_the_structures_mesh": 0.0, "parting_C1–H3_Å": 1.49, "bonded": "C to 1 Co (×2); H to 1 Co; N to 1 Al (×2)"}, "after": {"eV_against_the_top_on_the_structures_mesh": -0.3, "parting_C1–H3_Å": 2.2, "bonded": "C to 1 Co (×2); H to 2 Al and 1 Co; N to 1 Al (×2)"}}, "at_the_top": {"bonds_to_the_slab_Å": {"C1–Co(s)": [2.13], "H3–Co(s)": [1.5], "N5–Al(s)": [2.09], "C10–Co(s)": [2.0], "N15–Al(s)": [2.24]}, "own_bonds_Å": {"C1–N5": 1.48, "N5–C6": 1.48, "N5–C10": 1.51, "C10–C12": 1.53, "C12–N15": 1.49, "N15–C16": 1.48, "N15–C20": 1.48}, "bader_charge_e": -0.87, "bader_charges_e": {"C1": 0.13, "N5": -1.09, "C6": 0.29, "C10": 0.07, "C12": 0.29, "N15": -1.07, "C16": 0.29, "C20": 0.28}, "work_function_eV": {"clean": 5.0, "with_it": 3.3}, "d_band_centre_of_the_bonded_atoms_when_clean_eV": -0.72, "largest_move_of_a_slab_atom_Å": 0.28, "wavenumbers_cm-1": "789i 71 103 123 156 160 187 198 203 220 249 265 295 318 326 352 431 441 481 526 558 596 770 810 839 920 939 970 1002 1011 1019 1072 1079 1104 1114 1151 1192 1205 1221 1234 1257 1312 1349 1379 1385 1405 1416 1418 1426 1429 1436 1439 1441 1444 2003 2806 2844 2881 2891 2893 2909 2934 2959 2961 2984 2991 3013 3016 3019", "structure_Å": "C1 0.00 0.00 1.99; H2 -1.05 -0.28 2.19; H3 0.91 -0.89 1.23; H4 0.56 -0.44 2.85; N5 0.12 1.48 2.03; C6 -0.53 2.03 3.24; H7 -0.02 1.70 4.16; H8 -1.58 1.70 3.27; H9 -0.51 3.13 3.17; C10 1.52 1.99 1.81; H11 1.45 3.03 2.17; C12 2.57 1.30 2.69; H13 2.33 1.39 3.78; H14 2.62 0.22 2.46; N15 3.94 1.83 2.48; C16 4.91 0.97 3.18; H17 5.92 1.35 2.99; H18 4.71 0.94 4.26; H19 4.86 -0.05 2.76; C20 4.04 3.21 3.01; H21 3.73 3.24 4.07; H22 5.08 3.55 2.92; H23 3.42 3.89 2.42; Co(s) 0.26 -0.49 -0.06; Al(s) -0.60 1.89 0.12; Co(s) 1.93 1.88 -0.15; Al(s) 4.33 1.84 0.28"}}, "run_times": ["a search for a fragment's poses with the learned potential PET-MAD (87 atoms): 880 s on 16 vCPUs (Intel Xeon).", "a search for a step's saddles with the learned potential PET-MAD (87 atoms): 671 s on 16 vCPUs (Intel Xeon).", "rev-vdW-DF2 search for a saddle and its ends in our DFT code, with the learned potential PET-MAD choosing the steps, 2 runs (87 atoms): 357 to 631 s each on 16 vCPUs (AMD EPYC).", "rev-vdW-DF2 relaxation of a slab in our DFT code (64 atoms): 17 s on 16 vCPUs (AMD EPYC).", "rev-vdW-DF2 single point on a slab in our DFT code, with a search for lower electronic states, 3 runs (64 to 87 atoms): 11 to 254 s each on 16 vCPUs (AMD EPYC).", "r²SCAN+rVV10 single point on a slab in our DFT code, with a search for lower electronic states, 2 runs (64 to 87 atoms): 62 to 92 s each on 16 vCPUs (AMD EPYC).", "optB88-vdW single point on a slab in our DFT code, with a search for lower electronic states, 2 runs (64 to 87 atoms): 23 to 50 s each on 16 vCPUs (AMD EPYC).", "RPBE single point on a slab in our DFT code, with a search for lower electronic states, 2 runs (64 to 87 atoms): 15 to 34 s each on 16 vCPUs (AMD EPYC, Intel Xeon).", "searches for saddles and their ends with a learned potential, and not DFT (87 atoms): 23 s on one shared H100.", "rev-vdW-DF2 force constants of an adsorbate by finite differences in our DFT code, 4 runs (87 atoms): 329 to 1,268 s each on 16 vCPUs (AMD EPYC, Intel Xeon)."]}